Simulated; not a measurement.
{"formula": "Cs2Sr2NpS6", "space_group": "C2/m", "property": "band gap", "method": {"name": "HSE06, without phonons or spin–orbit coupling", "program": "dft", "known_error": "We have no test on such magnets, and in our tests on four magnetic dioxides of actinides HSE06 missed the measured gap by 0.3 eV on average."}, "notes": ["Whether the gap is direct is judged in the zone of the magnetic cell, which is twice as large as the crystal's primitive cell and folds its bands.", "Spin–orbit coupling, which is left out, splits a partly filled f shell, and may change this gap markedly.", "The remaining notes are on the crystal's structure and ground state.", "A partly filled 5f shell has several states in r²SCAN, and a calculation can end in one that is up to 0.1 eV per atom above the lowest, with another gap and another ranking of the magnetic orders.", "The ground state's moments on neptunium are the spins alone, without the orbital moments that spin–orbit coupling brings. The real moments on neptunium, and their order, may be quite different, or they may vanish.", "r²SCAN puts the filled 5f levels of neptunium too high and the empty ones too low, so the real gap may be much wider than r²SCAN's.", "r²SCAN+rVV10 can choose the wrong magnetic order, or give one to a crystal that really has none."], "structure": {"cell": {"a": 7.309, "b": 12.405, "c": 8.441, "beta": 107.63}, "sites": [["Cs", "4g", 0, 0.1774, 0], ["Sr", "4h", 0, 0.3351, 0.5], ["Np", "2c", 0, 0, 0.5], ["S", "4i", 0.2222, 0, 0.3164], ["S", "8j", 0.2095, 0.1462, 0.6828]], "relaxed_in": "r²SCAN+rVV10", "starting_structure": "a calculated one from the Alexandria database"}, "values": {"band_gap_eV": 1.78, "gap_type": "indirect, but nearly direct", "least_direct_gap_eV": 1.8, "band_gap_with_spin_orbit_eV": null}, "ground_state": {"method": "r²SCAN+rVV10", "program": "dft", "energy_above_hull_meV_per_atom": 81, "band_gap_eV": 1.32, "band_gap_with_spin_orbit_eV": 1.26, "magnetic_order": "antiferromagnetic"}, "notes_on_the_results": {"notes": ["HSE06 with spin–orbit coupling isn't set up here for magnets. The change that the coupling makes in r²SCAN+rVV10 would leave a gap of 1.72 eV, but what it does to this partly filled shell there needn't hold in HSE06.", "The remaining notes are on the crystal's structure and ground state.", "The spins lie 7.2 Å or more apart and hardly couple, so they would be paramagnetic at all but the lowest temperatures."]}, "run_times": {"this_property": ["HSE06 single point with band energies (22 atoms, 12 k-points, bands at 7 k-points, spin-polarised): 17 min on 32 vCPUs (Intel Xeon).", "PBEsol+U single point, 2 runs (22 atoms, 4 k-points, spin-polarised): 29 to 32 s each on 4 vCPUs (Intel Xeon).", "PBEsol+U search for the lowest filling of the orbitals (22 atoms, 4 k-points, spin-polarised, light settings): 22 s on 4 vCPUs (Intel Xeon).", "HSE06 single point (22 atoms, 12 k-points, spin-polarised): 8.5 min on 32 vCPUs (Intel Xeon).", "Together these used 14 vCPU-hours."]}}